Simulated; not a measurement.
{"title": "SiH₄(g) → SiH₃* + H*, at an atom of a step's edge and a top atom bonded to it (bare Si and bare C) on otherwise H-covered 4H-SiC(000-1) with bilayer steps", "sort": "dissociative adsorption", "process": "epitaxy on 4H-SiC from the vapour, or its doping, pretreatment or contamination", "equation": "SiH₄(g) → SiH₃* + H*", "surface": "H-covered 4H-SiC(000-1) with bilayer steps: the face that ends in C, with a strip of the top bilayer, four zigzag chains wide, that runs along ⟨11-20⟩ and repeats every eight. The slab is two atomic layers thinner between the strips. The site is at the edge that ends in atoms with one dangling bond each. At the other edge, a top atom of Si is bonded to the lower terrace, and one of C bears two H. The terraces are far narrower than an off-axis wafer's, and only one of the polytype's two sorts of bilayer is on top. Each dangling bond bears H, except at the reacting site. The site is an atom of a step's edge and a top atom bonded to it (Si and C), which are bare. What it costs to uncover a site isn't counted. In the equation, * marks a group on the surface.", "molecules": ["silane"], "series": [{"series": "dissociative adsorption, as the site changes (reaction: SiH₄(g) → SiH₃* + H*; crystal: 4H-SiC; face: (000-1) with bilayer steps; cover of the other sites: H)", "what_changes": "the site", "here": "at an atom of a step's edge and a top atom bonded to it (bare Si and bare C)"}, {"series": "dissociative adsorption, as the face changes (reaction: SiH₄(g) → SiH₃* + H*; crystal: 4H-SiC; cover of the other sites: H; site: an atom of a step's edge and a top atom bonded to it)", "what_changes": "the face", "here": "(000-1) with bilayer steps, at an atom of a step's edge and a top atom bonded to it (bare Si and bare C)"}, {"series": "dissociative adsorption, as the reaction changes (crystal: 4H-SiC; face: (000-1) with bilayer steps; cover of the other sites: H; at an atom of a step's edge and a top atom bonded to it (bare Si and bare C))", "what_changes": "the reaction", "here": "SiH₄(g) → SiH₃* + H*"}], "method": {"slab": "The slab has 6 atomic layers, and was built at the bulk's r²SCAN+rVV10 lattice constants. Its lowest two layers are held, as is the underside's ending of H. The top's reconstruction and cover were chosen, and weren't tested against others. For this record DFT relaxed all but the 96 held atoms of the slab's 230 (Si₈₀C₈₀H₇₀), in a periodic cell of 12.30 by 21.30 Å at 90° (2.62 nm²) that is 25 Å high.", "dft": "Plane-wave PAW DFT in our DFT code, with a cutoff of 510 eV (around which the plane waves fade out), the single k-point (0.25, 0.25), Gaussian smearing of 0.02 eV and a dipole correction. Each gas is one molecule in a box, at the same cutoff. Structures were converged on r²SCAN+rVV10's own forces, to 0.03 eV/Å unless a doubt says otherwise, by our optimiser, in which a learned potential only chooses the next point. Each energy is then a single point with a search for lower electronic states, magnetic ones included. The values in HSE06-D3(BJ), rev-vdW-DF2, RPBE and ωB97M-V are such single points on r²SCAN+rVV10's structures, and not those methods' own minima or saddles. RPBE has no dispersion term, so can put a state that dispersion binds, as it does a large adsorbed molecule, far too high.", "search": "Paths were searched with the potential PET-MAD (PET-MAD-S 1.6, learned from r²SCAN without spin), with D3(BJ) added. From 2 choices of reacting atoms it relaxed 99 poses with the bonds half made, tried to climb from 10 of them to saddles, and drove the bonds from 10 other starts, and found 10 paths, repeats included. The choices were of these sorts: SiH₃ goes to the Si atom and H to the C atom; SiH₃ goes to the C atom and H to the Si atom. 2 of the lowest paths were then tried in DFT. The record gives one that runs downhill from the gas if there is one, and otherwise the lowest, preferring those without side reactions. Each saddle has a negative curvature in DFT, and was followed down on both sides. A lower path, or another reaction altogether, may exist. Any barrier between the gas and the path's start wasn't searched for in DFT.", "zero_point_terms": "They are harmonic, from the vibrations of 15 atoms at and around the reacting bonds, with all the others held. Each is for r²SCAN+rVV10's own states, and needn't suit a method whose value is between others.", "warnings": "The optimiser's points go through the program's interface for dynamics, which can warn of a trajectory's energy whenever the search jumps to an unrelated structure. A real change of electronic state at a given structure shows against its single point, and is then listed as a doubt."}, "known_errors": ["This sort of step missed our check against measurements. Against 3 measured activation energies of hydrides' and HCl's sticking on Si(001) and Ge(001), with zero-point terms added and the lowest of our mechanisms for each, r²SCAN+rVV10 was off by 0.33 eV on average (98% of their mean size), and too low in each. On the same structures the error was 0.26 eV (77%) in HSE06-D3(BJ), 0.21 eV (62%) in rev-vdW-DF2, 0.19 eV (57%) in RPBE. An apparent activation energy of sticking is only a rough measure of the saddle's energy from the gas.", "In 94 random steps of this kind, a second search with two to four times the tries found a path more than 0.1 eV lower, or one with no barrier, in 6, where barriers averaged 1.0 eV. Six slower ones hadn't ended, and neither search can find a mechanism that wasn't among its routes.", "On our structures, mostly of non-metals, VASP's single points repeated 133 of r²SCAN+rVV10's barriers to 0.008 eV on average (1% of their mean size), and 159 reaction energies to 0.012 eV (1%). A finer k-mesh moved such values by under 0.01 eV on average (under 1%), and by 0.17 eV at most.", "Energies are electronic ones, extrapolated to no smearing, with no zero-point, thermal or entropy terms and no spin–orbit coupling. They hold for this slab and coverage, and the slab's size wasn't varied for this case."], "reacting_bonds": {"site_and_mechanism": "SiH₃ goes to the C atom and H to the Si atom", "bonds_to_form": ["Si231–C2", "H232–Si19"], "bonds_to_break": ["Si231–H232"]}, "outcome": "One saddle was found on the path.", "values": [{"quantity": "barrier", "definition": "The energy of the saddle less that of the path's start.", "eV": {"r²SCAN+rVV10": 0.17, "HSE06-D3(BJ)": 0.12, "rev-vdW-DF2": 0.22, "RPBE": 0.19, "ωB97M-V": 0.2}, "agreement": "The slab's 4 methods with dispersion span 0.10 eV, or 59% of r²SCAN+rVV10's value.", "zero_point_term_to_add_eV": {"r²SCAN+rVV10": 0.02}}, {"quantity": "saddle's energy from the gas", "definition": "The energy of the saddle less that of the reactants apart. It's negative where the saddle lies below the gas's level.", "eV": {"r²SCAN+rVV10": -0.18, "HSE06-D3(BJ)": -0.36, "rev-vdW-DF2": -0.11, "RPBE": 0.37, "ωB97M-V": -0.2}, "agreement": "The slab's 4 methods with dispersion agree on the sign, and span 0.25 eV, or 139% of r²SCAN+rVV10's value. RPBE, without dispersion, has the opposite sign to r²SCAN+rVV10.", "zero_point_term_to_add_eV": {"r²SCAN+rVV10": 0.07}}, {"quantity": "reverse barrier", "definition": "The energy of the saddle less that of the path's end.", "eV": {"r²SCAN+rVV10": 2.93, "HSE06-D3(BJ)": 2.93, "rev-vdW-DF2": 2.83, "RPBE": 2.68, "ωB97M-V": 3.06}, "agreement": "The slab's 4 methods with dispersion span 0.23 eV, or 8% of r²SCAN+rVV10's value.", "zero_point_term_to_add_eV": {"r²SCAN+rVV10": -0.04}}, {"quantity": "largest rise", "definition": "Each method's own largest rise from one state to a later one, between the reactants and the products, among the states that it calculated. In r²SCAN+rVV10 it's from the path's start to the saddle.", "eV": {"r²SCAN+rVV10": 0.17, "HSE06-D3(BJ)": 0.12, "rev-vdW-DF2": 0.22, "RPBE": 0.37, "ωB97M-V": 0.2}, "agreement": "The slab's 4 methods with dispersion span 0.10 eV, or 59% of r²SCAN+rVV10's value.", "zero_point_term_to_add_eV": {"r²SCAN+rVV10": 0.02}}, {"quantity": "adsorption energy", "definition": "The energy of the path's start less that of the reactants apart. It's negative where the gas binds, before it reacts. Only places near the reacting sites were searched.", "eV": {"r²SCAN+rVV10": -0.36, "HSE06-D3(BJ)": -0.48, "rev-vdW-DF2": -0.33, "RPBE": 0.18, "ωB97M-V": -0.4}, "agreement": "The slab's 4 methods with dispersion agree on the sign, and span 0.15 eV, or 42% of r²SCAN+rVV10's value. RPBE, without dispersion, has the opposite sign to r²SCAN+rVV10.", "zero_point_term_to_add_eV": {"r²SCAN+rVV10": 0.05}}, {"quantity": "reaction energy", "definition": "The energy of the path's end less that of the reactants apart. It's negative where the step releases energy. The product is the minimum in which this path ends, and may not be the lowest.", "eV": {"r²SCAN+rVV10": -3.11, "HSE06-D3(BJ)": -3.3, "rev-vdW-DF2": -2.94, "RPBE": -2.31, "ωB97M-V": -3.26}, "agreement": "The slab's 4 methods with dispersion agree on the sign, and span 0.36 eV, or 12% of r²SCAN+rVV10's value. RPBE, without dispersion, has the same sign as r²SCAN+rVV10.", "zero_point_term_to_add_eV": {"r²SCAN+rVV10": 0.11}}], "rate_constants": {"about": "log₁₀ of rates in s⁻¹ over one saddle at one site, by harmonic transition-state theory. Each takes its method's energies, and r²SCAN+rVV10's quantum vibrations of the atoms that the zero-point terms cover, with those under 50 cm⁻¹ raised to that. The spread is that of the methods with dispersion. It isn't the whole error, since tunnelling, other paths, anharmonic motion and the other atoms' entropy are left out. None is given where a barrier is too low for the theory, or from a molecule that the method binds by under 3kT. They haven't been checked against measurements, and aren't rates of growth or etching.", "tables": [{"of": "From the gas over the saddle. It's for a free site and an ideal gas at 1 Torr, and holds while adsorbed molecules mostly desorb again. None is given where they would mostly fill the site.", "rates": [{"celsius": 1100, "log10_per_second": {"r²SCAN+rVV10": 2.9, "HSE06-D3(BJ)": 3.6, "rev-vdW-DF2": 2.6, "RPBE": 0.9, "ωB97M-V": 2.9}, "spread_in_decades": 1.0}, {"celsius": 1350, "log10_per_second": {"r²SCAN+rVV10": 2.9, "HSE06-D3(BJ)": 3.5, "rev-vdW-DF2": 2.7, "RPBE": 1.2, "ωB97M-V": 3.0}, "spread_in_decades": 0.8}, {"celsius": 1600, "log10_per_second": {"r²SCAN+rVV10": 3.0, "HSE06-D3(BJ)": 3.5, "rev-vdW-DF2": 2.8, "RPBE": 1.5, "ωB97M-V": 3.0}, "spread_in_decades": 0.7}]}, {"of": "From the path's start over the saddle. The molecule can desorb instead, so this doesn't rank gases by how readily they react.", "rates": [{"celsius": 1100, "log10_per_second": {"r²SCAN+rVV10": null, "HSE06-D3(BJ)": 10.8, "rev-vdW-DF2": null, "RPBE": null, "ωB97M-V": 10.5}}, {"celsius": 1350, "log10_per_second": {"r²SCAN+rVV10": null, "HSE06-D3(BJ)": 10.9, "rev-vdW-DF2": null, "RPBE": null, "ωB97M-V": null}}]}, {"of": "Backwards from the path's end over the saddle.", "rates": [{"celsius": 1100, "log10_per_second": {"r²SCAN+rVV10": 2.1, "HSE06-D3(BJ)": 2.1, "rev-vdW-DF2": 2.5, "RPBE": 3.1, "ωB97M-V": 1.7}, "spread_in_decades": 0.8}, {"celsius": 1350, "log10_per_second": {"r²SCAN+rVV10": 3.8, "HSE06-D3(BJ)": 3.8, "rev-vdW-DF2": 4.1, "RPBE": 4.6, "ωB97M-V": 3.4}, "spread_in_decades": 0.7}, {"celsius": 1600, "log10_per_second": {"r²SCAN+rVV10": 5.0, "HSE06-D3(BJ)": 5.0, "rev-vdW-DF2": 5.3, "RPBE": 5.7, "ωB97M-V": 4.6}, "spread_in_decades": 0.7}]}]}, "states": {"about": "All of these are r²SCAN+rVV10's, unless a key names another method. An atom's number is its place in the cell, and a bonded neighbour is any atom within about 1.3 times the sum of the covalent radii, which at a saddle can be a mere contact. Energies count from the surface before the step, with any arriving gas far away. An imaginary wavenumber is from DFT's curvature along a direction that the optimiser's model gave, so its size is a lower limit. Stiff vibrations are the harmonic ones above 1300 cm⁻¹, of the atoms around the reacting bonds alone. A slab's gap and edges are those of the whole thin slab at its k-points, surface states and underside included, so they aren't the material's own. Those points omit Γ, so they can overstate even the slab's gap, and serve only to compare states. Where a molecule has no bound empty level, its LUMO is a state of its box. The dipole is the whole cell's, and is positive where its positive end is on top.", "in_order": [{"state": "the surface before the step", "is": "a minimum", "stiff_vibrations_per_cm": [2124, 3048], "bonded_neighbours_Å": {"C2": "Si19 1.74, Si18 1.82, Si22 1.85", "Si19": "C2 1.74, C3 1.83, C47 1.83"}, "bader_charges_e": {"C2": -2.78, "Si19": 2.72}, "gap_eV": {"r²SCAN+rVV10": 2.13, "HSE06-D3(BJ)": 2.8}, "band_edges_from_the_vacuum_eV": {"r²SCAN+rVV10": {"highest_filled": -4.41, "lowest_empty": -2.27}, "HSE06-D3(BJ)": {"highest_filled": -4.8, "lowest_empty": -2.0}}, "dipole_e_Å": 2.28}, {"state": "the arriving gas", "is": "a molecule of SiH₄", "lengths_Å": {"Si231–H232": 1.48}, "stiff_vibrations_per_cm": [2237, 2242, 2243, 2244], "bonded_neighbours_Å": {"Si231": "H234 1.48, H233 1.48, H232 1.48, H235 1.48", "H232": "Si231 1.48"}, "bader_charges_e": {"Si231": 2.77, "H232": -0.69}, "homo_lumo_gap_eV": {"r²SCAN+rVV10": 8.81, "HSE06-D3(BJ)": 9.0}}, {"state": "the path's start", "is": "a minimum", "energy_eV": -0.36, "lengths_Å": {"Si231–C2": 3.7, "H232–Si19": 1.98, "Si231–H232": 1.51}, "stiff_vibrations_per_cm": [2041, 2107, 2227, 2267, 2282, 3036], "bonded_neighbours_Å": {"C2": "Si19 1.74, Si18 1.82, Si22 1.84", "Si19": "C2 1.74, C3 1.83, C47 1.84", "Si231": "H235 1.48, H234 1.48, H233 1.48, H232 1.51", "H232": "Si231 1.51"}, "bader_charges_e": {"C2": -2.8, "Si19": 2.76, "Si231": 2.76, "H232": -0.71, "sum over the atoms from the gas": 0.01}, "gap_eV": {"r²SCAN+rVV10": 2.28, "HSE06-D3(BJ)": 2.9}, "dipole_e_Å": 2.47}, {"state": "the saddle", "is": "a saddle", "energy_eV": -0.18, "lengths_Å": {"Si231–C2": 2.68, "H232–Si19": 1.76, "Si231–H232": 1.6}, "angles_deg": {"H232–Si231–C2": 70, "Si231–H232–Si19": 109}, "imaginary_wavenumber_per_cm": 150, "stiff_vibrations_per_cm": [1334, 1600, 2104, 2106, 2259, 2300, 3042], "bonded_neighbours_Å": {"C2": "Si19 1.77, Si18 1.83, Si22 1.85", "Si19": "H232 1.76, C2 1.77, C3 1.84, C47 1.85, Si231 2.73", "Si231": "H235 1.47, H234 1.47, H233 1.50, H232 1.60, Si19 2.73", "H232": "Si231 1.60, Si19 1.76"}, "bader_charges_e": {"C2": -2.79, "Si19": 2.83, "Si231": 2.74, "H232": -0.77, "sum over the atoms from the gas": -0.09}, "gap_eV": {"r²SCAN+rVV10": 2.61, "HSE06-D3(BJ)": 3.22}, "dipole_e_Å": 2.38}, {"state": "the path's end", "is": "a minimum", "energy_eV": -3.11, "lengths_Å": {"Si231–C2": 1.86, "H232–Si19": 1.5, "Si231–H232": 3.3}, "stiff_vibrations_per_cm": [2130, 2143, 2187, 2193, 2199, 3008], "bonded_neighbours_Å": {"C2": "Si231 1.86, Si18 1.88, Si19 1.88, Si22 1.89", "Si19": "H232 1.50, C3 1.87, C47 1.88, C2 1.88", "Si231": "H233 1.49, H235 1.49, H234 1.49, C2 1.86", "H232": "Si19 1.50"}, "bader_charges_e": {"C2": -2.9, "Si19": 2.87, "Si231": 2.8, "H232": -0.71, "sum over the atoms from the gas": -0.01}, "gap_eV": {"r²SCAN+rVV10": 3.29, "HSE06-D3(BJ)": 3.9}, "dipole_e_Å": 2.28}]}, "structures": {"about": "Positions in Å of the reacting groups and the atoms that hold them, with the vacuum along +z. The slab is periodic in its plane, so two bonded atoms may be printed a cell apart. The minima and saddles are r²SCAN+rVV10's.", "the path's start": "C2 4.60 9.73 13.16; C3 7.69 9.74 13.12; Si18 3.11 8.89 12.53; Si19 6.09 9.14 12.45; Si22 4.61 11.47 12.57; C47 6.16 8.87 10.63; Si231 6.12 6.59 14.41; H232 6.20 7.27 13.06; H233 6.86 5.31 14.26; H234 6.78 7.47 15.40; H235 4.69 6.36 14.71", "the saddle": "C2 4.60 9.72 13.17; C3 7.69 9.74 13.11; Si18 3.11 8.90 12.51; Si19 6.09 9.09 12.46; Si22 4.60 11.48 12.58; C47 6.16 8.86 10.63; Si231 5.49 7.78 14.78; H232 6.04 7.54 13.29; H233 6.15 6.49 15.21; H234 6.18 8.82 15.55; H235 4.05 7.58 15.00", "the path's end": "C2 4.61 9.74 13.17; C3 7.69 9.73 13.12; Si18 3.08 8.87 12.52; Si19 6.15 8.87 12.51; Si22 4.61 11.52 12.53; C47 6.15 8.88 10.63; Si231 4.65 9.64 15.03; H232 6.13 7.47 13.03; H233 5.06 8.28 15.48; H234 5.62 10.60 15.62; H235 3.33 9.93 15.65"}, "run_times": ["relaxations with the learned potential PET-MAD and D3(BJ) (230 atoms): 66 s on 8 vCPUs (AMD EPYC).", "search for the step's paths with the learned potential PET-MAD and D3(BJ) (235 atoms): 5,069 s on 16 vCPUs (AMD EPYC).", "r²SCAN+rVV10 relaxation in our DFT code, with the learned potential PET-MAD choosing the steps, 4 runs (230 to 235 atoms): 122 to 177 s each on 16 vCPUs (AMD EPYC, Intel Xeon).", "r²SCAN+rVV10 single point in our DFT code, with a search for lower electronic states, 7 runs (230 to 235 atoms): 129 to 360 s each on 16 vCPUs (AMD EPYC, Intel Xeon).", "r²SCAN+rVV10 relaxation of a molecule in our DFT code, with the learned potential PET-MAD choosing the steps (5 atoms): 19 s on 8 vCPUs (AMD EPYC).", "r²SCAN+rVV10 single point of a molecule in our DFT code, with a search for lower electronic states (5 atoms): 20 s on 8 vCPUs (AMD EPYC).", "r²SCAN+rVV10 search for saddles and their ends in our DFT code, with the learned potential PET-MAD choosing the steps (235 atoms): 1,190 s on 16 vCPUs (AMD EPYC).", "rev-vdW-DF2 single point of a molecule in our DFT code, with a search for lower electronic states (5 atoms): 10 s on 8 vCPUs (AMD EPYC).", "RPBE single point of a molecule in our DFT code, with a search for lower electronic states (5 atoms): 6 s on 8 vCPUs (AMD EPYC).", "HSE06-D3(BJ) single point of a molecule in our DFT code, with a search for lower electronic states (5 atoms): 15 s on 8 vCPUs (AMD EPYC).", "ωB97M-V single point of a molecule in our DFT code, with a search for lower electronic states (5 atoms): 37 s on 8 vCPUs (AMD EPYC).", "rev-vdW-DF2 single point in our DFT code, with a search for lower electronic states (230 atoms): 135 s on 16 vCPUs (AMD EPYC).", "RPBE single point in our DFT code, with a search for lower electronic states (230 atoms): 126 s on 16 vCPUs (Intel Xeon).", "HSE06-D3(BJ) single point in our DFT code, with a search for lower electronic states (230 atoms): 30 s on one H200.", "ωB97M-V single point in our DFT code, with a search for lower electronic states (230 atoms): 111 s on one H200.", "rev-vdW-DF2 single points on 3 structures in our DFT code, with a search for lower electronic states (235 atoms): 591 s on 16 vCPUs (AMD EPYC).", "RPBE single points on 3 structures in our DFT code, with a search for lower electronic states (235 atoms): 263 s on 16 vCPUs (AMD EPYC).", "HSE06-D3(BJ) single points on 3 structures in our DFT code, with a search for lower electronic states (235 atoms): 77 s on one H200.", "ωB97M-V single points on 3 structures in our DFT code, with a search for lower electronic states (235 atoms): 286 s on one H200.", "r²SCAN+rVV10 force constants by finite differences in our DFT code, 4 runs (230 to 235 atoms): 950 to 2,768 s each on 16 vCPUs (AMD EPYC, Intel Xeon).", "r²SCAN+rVV10 force constants by finite differences in our DFT code (5 atoms): 48 s on 8 vCPUs (AMD EPYC)."]}